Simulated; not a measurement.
{"formula": "La3Pt2AuIn3", "space_group": "P-62m", "property": "optical response and colour of a metal", "method": {"name": "r²SCAN", "program": "dft", "known_error": "In our tests on 21 metals, its reflectance near 633 nm missed the measured one by 4 percentage points in the median, but by 19 to 28 in copper, TiN and AuAl₂, and in an earlier test by 38 in VN."}, "notes": ["The spectrum is that of independent particles, without local fields or spin–orbit coupling. The free electrons' damping isn't calculated, but taken as 0.1 eV. The transitions between bands are smeared by 0.1 eV, and their lifetimes, which would smooth peaks and dips, are left out.", "A reflectance is a flat surface's at normal incidence, and the colour is that of its mirror reflection in daylight. They and ε are means over polarisations. The film is free-standing and has that mean ε, and the sunlight is AM1.5G. The sphere is far smaller than the wavelength, and a value for a range is a mean over photon energy.", "r²SCAN misplaces the f levels of La, so the transitions from or to them are unreliable.", "The lowest plasmon is taken as the first energy at which ε₁ rises through zero with an ε₂ under 2, or under 5 if that zero is sharp. The strongest peak of energy loss can lie far higher. Over 8 eV ε₁ often grazes zero, so the plasmon can be many eV wide, and another zero could have counted. Its energy hasn't been tested against measurement."], "structure": {"cell": {"a": 7.845, "c": 4.129}, "sites": [["La", "3f", 0.4169, 0, 0], ["Pt", "2d", "1/3", "2/3", 0.5], ["Au", "1a", 0, 0, 0], ["In", "3g", 0.7458, 0, 0.5]], "relaxed_in": "r²SCAN", "starting_structure": "a guess, made by putting other elements into another crystal's structure, and relaxing or resizing it with learned potentials"}, "values": {"unscreened_plasma_energy_of_free_electrons_eV": 3.28, "least_unscreened_plasma_energy_over_polarisations_eV": 2.22, "polarisation_of_plasmon_and_onset": "along c", "lowest_plasmon_eV": 11.42, "interband_onset_eV": null, "reflectance_percent": {"450 nm": 48, "550 nm": 53, "633 nm": 58, "650 nm": 60}, "permittivity_at_633_nm": {"ε1": -5.8, "ε2": 18}, "interband_ε2": {"0.5 eV": 37, "0.75 eV": 21, "1 eV": 23, "1.25 eV": 31, "1.5 eV": 35, "2 eV": 17, "3 eV": 12, "5 eV": 6.8}, "plasmonic_quality_−ε1/ε2_at_633_nm": 0.32, "colour_CIELAB": {"L*": 78, "a*": 0, "b*": 4, "C*": 4}, "sunlight_absorbed_by_an_opaque_piece_percent": 44, "daylight_through_a_10_nm_film_percent": 26, "width_of_hyperbolic_range_eV": 0.0, "absorption_of_a_small_sphere_in_water_um2_per_um3": {"400 to 700 nm": 17, "700 to 1350 nm": 4.3}, "mean_interband_ε2_from_800_to_2500_nm": 28}, "ground_state": {"method": "r²SCAN", "program": "dft", "energy_above_hull_meV_per_atom": 0, "magnetic_order": "none"}, "notes_on_the_results": {"notes": ["The free electrons' plasma energy is 3.28 eV (2.2 across c and 4.7 along c). The plasmon is given for light polarised along c, where the crystal conducts best. That polarisation's ε₁ first rises through zero at 1.08 eV, but with an ε₂ of 19 that is too damped to count as a plasmon. The lowest zero that is sharp, or has little loss, is the plasmon at 11.42 eV.", "Up to 8 eV, the mean ε₂ of the transitions between bands has a local peak of 36 at 1.4 eV. For light polarised along c, the ε₂ of the transitions between bands is already over 1 at 0.3 eV, the lowest energy that is looked at, so no onset is given. A clear window, in which it stays under 1 just above the plasmon, is looked for only where the plasmon lies under 5 eV.", "At 633 nm, by axis, ε is −8.0 + 21i across c and −1.4 + 13i along c. Depending on the polarisation, it reflects 63% across c and 49% along c, a contrast of 14 points.", "The absorption of a small sphere of it in water has no strong, clear peak between 0.5 and 5 eV, but rises to 78 μm² per μm³ by 5 eV. The sphere's plasmon needs ε₁ near −3.5 and a small ε₂.", "From 2.57 eV to 3.34 eV, ε₁ is negative for one polarisation and positive for another, and that is the widest of several such stretches. But to count as hyperbolic it has to be larger in size than ε₂ in both, and no such range is 0.05 eV wide. Within that stretch it comes nearest at 2.88 eV, where ε is −2.9 + 13i across c and 2.7 + 11i along c."]}, "run_times": {"this_property": ["r²SCAN single point with independent-particle optics (9 atoms, 396 k-points, 174 bands, k·p interpolation between the k-points): 2.4 min on 4 vCPUs (AMD EPYC)."]}}